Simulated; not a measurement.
{"formula": "Al7BN8", "space_group": "Cm", "property": "a dopant's or impurity's charge states, levels and formation energy", "of": {"defect": "Ag on B's site"}, "series": ["Guests on B's site in Al7BN8 (Cm)", "Ag on B's site in different crystals"], "results": {"r²SCAN": {"method": {"name": "r²SCAN supercell at one k-point, searched from several starting structures in PBEsol, corrected for its size, and set against HSE06's band edges, with the energies of the states that are stable or nearly so from a larger supercell of 240 atoms", "program": "VASP 6.6.1 for the supercells and the alignment of the band edges, and our DFT code for the host's permittivities, gap in HSE06 and competing phases, with our own scripts for the search, the relaxations and the size correction", "known_error": "As it's run here, against 33 measured levels of 4d and 5d metals on a site (21 in Si or Ge), this method was 0.18 eV off on average, or 14% of the gap (35% at worst), and mostly too high, where guessing mid-gap is 26% off. Any that it didn't find in the gap (5) count as at its edge. That passed our mark. The tests of the method as it's run here weren't blind: the calculation, and our rules for which values count, were refined after results on those cases had been seen, though nothing was fitted to them. Formation energies were checked only for 8 interstitial 3d metals in Si, and were 0.43 eV (16%) from measured ones on average, and mostly too low.", "formation_energies": "They are VASP's, all lowered by 0.08 eV, which is our DFT code's difference from it on single points at a charge of −2, each with its own elements. That is because VASP's PAW files here are lighter."}, "values": {"host_band_gap_in_HSE06_eV": 5.08, "stable_charges": [1, 0, -1, -2], "transition_levels": [{"charges": "+1/0", "above_valence_band_eV": 0.83, "below_conduction_band_eV": 4.25}, {"charges": "0/-1", "above_valence_band_eV": 1.44, "below_conduction_band_eV": 3.65}, {"charges": "-1/-2", "above_valence_band_eV": 2.27, "below_conduction_band_eV": 2.82}], "formation_energy_with_fermi_level_at_valence_band_top_eV": {"+2": 2.9, "+1": 2.29, "0": 3.12, "-1": 4.56, "-2": 6.83, "-3": 12.38, "-4": 17.61}, "formation_energy_with_fermi_level_in_mid_gap_eV": 1.74, "growth_for_these_energies": {"favours_the_defect": "most", "chemical_potentials_from_elements_at_0_K_eV": {"Ag": 0.0, "B": -1.72}, "in_equilibrium_with": ["the phases into which the crystal would decompose, in its place", "elemental Ag", "N₂ gas at 1000 K and 1 bar", "solid BN from the Materials Project"]}, "unpaired_electrons": {"+1": null, "0": null, "-1": 1, "-2": 0}, "capture_of_a_carrier": {"charge_before": -1, "captures": "electron", "zero_phonon_line_eV": 2.82, "relaxation_energy_eV": 0.6, "mean_phonon_energy_meV": 77, "huang_rhys_factor": 7.7, "classical_barrier_to_nonradiative_capture_eV": 2.08, "emission_peak_if_radiative_eV": 2.22, "emission_width_at_300_K_eV": 0.53}}, "bader_charges": {"method": "Bader's partition of r²SCAN's density in our DFT code, on VASP's structures and spins, in units of e. They are usually much smaller than formal charges.", "by_the_cell's_charge": {"+1": {"guest": 0.76, "atom_that_it_replaces": 2.16, "nearest_neighbours": [{"element": "N", "count": 4, "mean_charge": -1.97, "in_the_perfect_crystal": -2.41}]}, "0": {"guest": 0.68, "atom_that_it_replaces": 2.16, "nearest_neighbours": [{"element": "N", "count": 4, "mean_charge": -2.1, "in_the_perfect_crystal": -2.41}]}, "−1": {"guest": 0.57, "atom_that_it_replaces": 2.16, "nearest_neighbours": [{"element": "N", "count": 4, "mean_charge": -2.24, "in_the_perfect_crystal": -2.41}]}, "−2": {"guest": 0.35, "atom_that_it_replaces": 2.16, "nearest_neighbours": [{"element": "N", "count": 4, "mean_charge": -2.35, "in_the_perfect_crystal": -2.41}]}}}, "second_code": {"method": "Our DFT code repeated the stable states in r²SCAN as single points on VASP's structures and spins, with its own PAW files and its own energies of the elements. It then searched each for a lower electronic state, with the spin free and the atoms held. The structures, the band edges, any change in a larger supercell and any hydrogen-like estimate are taken from the first calculation, so those aren't checked.", "levels_above_valence_band": {"(+1/0)": {"VASP_eV": 0.83, "dft_eV": 0.82, "difference_as_percent_of_the_gap": -0.3}, "(0/−1)": {"VASP_eV": 1.44, "dft_eV": 1.41, "difference_as_percent_of_the_gap": -0.5}, "(−1/−2)": {"VASP_eV": 2.27, "dft_eV": 2.24, "difference_as_percent_of_the_gap": -0.5}}, "formation_energy_from_the_elements_in_mid_gap": {"VASP_eV": 3.53, "dft_eV": 3.46, "difference_as_percent": -2.2}, "search_by_charge": {"+1": "It found no state more than 0.05 eV lower.", "0": "It found no state more than 0.05 eV lower.", "−1": "It found no state more than 0.05 eV lower.", "−2": "It found no state more than 0.05 eV lower."}}, "g0w0": {"method": "Our DFT code ran G₀W₀ from r²SCAN, without spin–orbit coupling, on the host's own cell, with a k-mesh of 3×3×3, and on the defect's closed shells, with the supercell's 96 sites and one k-point. A closed shell's quasiparticle gives the level with the atoms held, and our own code corrects that for the cell's size, taking its charge as a point. VASP's energy of the relaxation that follows is added where an electron leaves, and subtracted where one arrives. A level that takes several electrons at once is the mean of its steps. These levels weren't converged in the cell's size or checked against measurements, and a d or f level can depend strongly on the functional from which G₀W₀ starts.", "host's_gap_eV": 5.84, "levels": {"(−1/−2)": {"r²SCAN's_level_as_percent_of_HSE06's_gap": 45, "G₀W₀'s_level_above_its_valence_band_eV": 2.31, "as_percent_of_its_gap": 40, "steps": [{"from_charge": -2, "to_charge": -1, "G₀W₀'s_level_with_the_atoms_held_eV": 1.93, "r²SCAN's_relaxation_energy_eV": 0.58, "change_in_a_larger_supercell_eV": -0.2}]}}}}, "HSE06": {"method": {"name": "HSE06 supercell at one k-point, with the atoms relaxed from where r²SCAN left them after a search in PBEsol, and corrected for its size, with r²SCAN's changes of energy in a larger supercell of 240 atoms", "program": "Our DFT code, after the semilocal runs in VASP 6.6.1, with our own scripts for the search, the relaxations and the size correction", "known_error": "As it's run here, against 33 measured levels of 4d and 5d metals on a site (21 in Si or Ge), this method was 0.12 eV off on average, or 10% of the gap (32% at worst), and mostly too high, where guessing mid-gap is 26% off. Any that it didn't find in the gap (6) count as at its edge. That passed our mark. The tests of the method as it's run here weren't blind: the calculation, and our rules for which values count, were refined after results on those cases had been seen, though nothing was fitted to them."}, "values": {"host_band_gap_eV": 5.04, "stable_charges": [1, 0, -1, -2], "transition_levels": [{"charges": "+1/0", "above_valence_band_eV": 0.56, "below_conduction_band_eV": 4.49}, {"charges": "0/-1", "above_valence_band_eV": 1.11, "below_conduction_band_eV": 3.93}, {"charges": "-1/-2", "above_valence_band_eV": 1.93, "below_conduction_band_eV": 3.12}], "capture_of_a_carrier": {"charge_before": -1, "captures": "electron", "zero_phonon_line_eV": 3.12, "relaxation_energy_eV": 0.65, "mean_phonon_energy_meV": 78, "huang_rhys_factor": 8.4, "classical_barrier_to_nonradiative_capture_eV": 2.34, "emission_peak_if_radiative_eV": 2.47, "emission_width_at_300_K_eV": 0.56}}}, "DD-RSH-CAM": {"method": {"name": "DD-RSH-CAM supercell at one k-point, with the atoms relaxed from where r²SCAN left them after a search in PBEsol, and corrected for its size, with r²SCAN's changes of energy in a larger supercell of 240 atoms", "program": "Our DFT code, after the semilocal runs in VASP 6.6.1, with our own scripts for the search, the relaxations and the size correction", "known_error": "As it's run here, against 31 measured levels of 4d and 5d metals on a site (21 in Si or Ge), this method was 0.17 eV off on average, or 13% of the gap (32% at worst), and mostly too high, where guessing mid-gap is 25% off. Any that it didn't find in the gap (6) count as at its edge. That passed our mark. It gave no value for 2 more. The tests of the method as it's run here weren't blind: the calculation, and our rules for which values count, were refined after results on those cases had been seen, though nothing was fitted to them."}, "values": {"host_band_gap_eV": 5.89, "stable_charges": [1, 0, -1, -2, -4], "transition_levels": [{"charges": "+1/0", "above_valence_band_eV": 1.2, "below_conduction_band_eV": 4.69}, {"charges": "0/-1", "above_valence_band_eV": 1.66, "below_conduction_band_eV": 4.24}, {"charges": "-1/-2", "above_valence_band_eV": 2.38, "below_conduction_band_eV": 3.51}, {"charges": "-2/-4", "above_valence_band_eV": 5.83, "below_conduction_band_eV": 0.06}], "capture_of_a_carrier": {"charge_before": -1, "captures": "electron", "zero_phonon_line_eV": 3.51, "relaxation_energy_eV": 0.66, "mean_phonon_energy_meV": 79, "huang_rhys_factor": 8.4, "classical_barrier_to_nonradiative_capture_eV": 3.08, "emission_peak_if_radiative_eV": 2.85, "emission_width_at_300_K_eV": 0.56}}}}, "agreement": "The functionals r²SCAN, HSE06 and DD-RSH-CAM agree that this defect can turn positive (a donor level) or negative (an acceptor level), but not on its charges: in r²SCAN and HSE06 it is stable at a charge of +1, 0, −1 and −2; in DD-RSH-CAM at +1, 0, −1, −2 and −4. A level counts here however deep it is, and needn't dope the crystal. Of the levels that can be compared, (+1/0) differs most: r²SCAN, HSE06 and DD-RSH-CAM put it 16%, 11% and 20% of the way up their gaps, and differ by 9% of the gap. These results aren't independent: the hybrids start from r²SCAN's structures and spins, or from each other's, and try no other charge, and r²SCAN takes HSE06's band edges.", "formation_energy_from_the_elements_in_mid_gap": {"about": "The guest comes from its element at 0 K, and any atom that it replaces returns to its own, so no compound limits their chemical potentials. The Fermi level is in the middle of HSE06's gap, and each method has its own lowest charge there. The elements have r²SCAN's structures and magnetic orders in each method, but for weak moments and moves worth under 0.05 eV, and any change that r²SCAN found in a larger supercell is added in each. Unless it's noted otherwise, the r²SCAN and rev-vdW-DF2 values are VASP's, shifted by our DFT code's difference from it on single points in r²SCAN. The HSE06 value comes from the same code and supercells as its levels, with no dispersion forces. The rev-vdW-DF2 value comes from single points in VASP on r²SCAN's structures and spins, at each charge within 0.5 eV of the lowest in r²SCAN. HSE06's and rev-vdW-DF2's formation energies haven't been checked against measurements.", "r²SCAN": {"program": "VASP, shifted towards our DFT code", "charge": -2, "energy_eV": 3.46}, "HSE06": {"program": "our DFT code", "charge": -2, "energy_eV": 3.27, "by_charge_with_fermi_level_at_valence_band_top_eV": {"+1": 4.72, "0": 5.28, "−1": 6.39, "−2": 8.31}}, "rev-vdW-DF2": {"program": "VASP, shifted towards our DFT code", "charge": -2, "energy_eV": 3.53}, "agreement": {"on_the_sign": "they agree", "spread_eV": 0.26, "spread_as_percent_of_the_mean_size": 8}}, "explaining_quantities": {"about": "These are for the first supercell, and the charges that came out stable, except those whose energy is only an estimate. Each functional relaxes from the last one's structure, and stops once it's predicted to gain under 8 meV more (16 in r²SCAN, after its first step), so distances may be a few hundredths of an Å off its own minimum, or still the last one's. One k-point can split bonds that should be equal, by as much as 6% for a soft centre in a narrow gap, and so a splitting of that size doesn't show a real distortion. A guest's move off its site may be false too. Orbitals are Kohn–Sham ones at the supercell's one k-point, which misses the band edges, and count from that functional's own valence-band top with no correction for the cell's charge, so they aren't transition levels. The nearest atoms needn't all be bonded.", "host_band_edges_on_r²SCAN's_structure_with_the_mean_potentials_aligned": {"r²SCAN": {"valence_band_top_eV": 0.0, "conduction_band_bottom_eV": 4.35}, "HSE06": {"valence_band_top_eV": -0.65, "conduction_band_bottom_eV": 4.43}}, "host_static_permittivity_in_r²SCAN_principal_values": [8.9, 9.5, 9.6], "r²SCAN": {"moments_and_shares": "within VASP's atomic spheres", "nearest_atoms_of_the_replaced_atom_Å": {"N": [1.63, 1.68, 1.71, 1.71]}, "by_charge": {"+1": {"is_settled": false, "nearest_atoms_Å": {"N": [2.15, 2.17, 2.18, 2.18]}, "guest_off_its_site_Å": 0.1, "largest_move_of_a_host_atom_Å": 0.51, "the_cell's_moment_μB": 3, "moment_on_the_guest_μB": 0.53, "highest_filled_orbital": {"eV": -0.13, "percent_on_the_guest": 17}, "lowest_empty_orbital": {"eV": 0.44, "percent_on_the_guest": 29}}, "0": {"is_settled": false, "nearest_atoms_Å": {"N": [2.17, 2.18, 2.18, 2.22]}, "guest_off_its_site_Å": 0.18, "largest_move_of_a_host_atom_Å": 0.57, "the_cell's_moment_μB": 2, "moment_on_the_guest_μB": 0.43, "highest_filled_orbital": {"eV": 0.34, "percent_on_the_guest": 31}, "lowest_empty_orbital": {"eV": 0.71, "percent_on_the_guest": 33}}, "-1": {"nearest_atoms_Å": {"N": [2.17, 2.24, 2.24, 2.25]}, "guest_off_its_site_Å": 0.14, "largest_move_of_a_host_atom_Å": 0.59, "the_cell's_moment_μB": 1, "moment_on_the_guest_μB": 0.27, "highest_filled_orbital": {"eV": 0.68, "percent_on_the_guest": 35}, "lowest_empty_orbital": {"eV": 1.29, "percent_on_the_guest": 41}}, "-2": {"nearest_atoms_Å": {"N": [2.25, 2.29, 2.29, 2.3]}, "guest_off_its_site_Å": 0.08, "largest_move_of_a_host_atom_Å": 0.62, "the_cell's_moment_μB": 0, "highest_filled_orbital": {"eV": 1.26, "percent_on_the_guest": 44}, "lowest_empty_orbital": {"eV": 5.17, "percent_on_the_guest": 1}}}}, "HSE06": {"moments_and_shares": "Hirshfeld's and Voronoi's, in our DFT code", "nearest_atoms_of_the_replaced_atom_Å": {"N": [1.63, 1.68, 1.71, 1.71]}, "by_charge": {"+1": {"nearest_atoms_Å": {"N": [2.14, 2.17, 2.18, 2.18]}, "guest_off_its_site_Å": 0.11, "largest_move_of_a_host_atom_Å": 0.53, "the_cell's_moment_μB": 3, "moment_on_the_guest_μB": 0.57, "highest_filled_orbital": {"eV": -0.22, "percent_on_the_guest": 4}, "lowest_empty_orbital": {"eV": 1.17, "percent_on_the_guest": 18}}, "0": {"nearest_atoms_Å": {"N": [2.16, 2.17, 2.18, 2.22]}, "guest_off_its_site_Å": 0.2, "largest_move_of_a_host_atom_Å": 0.58, "the_cell's_moment_μB": 2, "moment_on_the_guest_μB": 0.46, "highest_filled_orbital": {"eV": 0.34, "percent_on_the_guest": 17}, "lowest_empty_orbital": {"eV": 1.42, "percent_on_the_guest": 23}}, "-1": {"nearest_atoms_Å": {"N": [2.16, 2.24, 2.24, 2.25]}, "guest_off_its_site_Å": 0.14, "largest_move_of_a_host_atom_Å": 0.6, "the_cell's_moment_μB": 1, "moment_on_the_guest_μB": 0.3, "highest_filled_orbital": {"eV": 0.61, "percent_on_the_guest": 20}, "lowest_empty_orbital": {"eV": 2.06, "percent_on_the_guest": 30}}, "-2": {"nearest_atoms_Å": {"N": [2.25, 2.3, 2.3, 2.3]}, "guest_off_its_site_Å": 0.07, "largest_move_of_a_host_atom_Å": 0.63, "the_cell's_moment_μB": 0, "highest_filled_orbital": {"eV": 1.14, "percent_on_the_guest": 27}, "lowest_empty_orbital": {"eV": 5.84, "percent_on_the_guest": 1}}}}, "DD-RSH-CAM": {"moments_and_shares": "Hirshfeld's and Voronoi's, in our DFT code", "nearest_atoms_of_the_replaced_atom_Å": {"N": [1.63, 1.68, 1.71, 1.71]}, "by_charge": {"+1": {"nearest_atoms_Å": {"N": [2.16, 2.21, 2.23, 2.23]}, "guest_off_its_site_Å": 0.1, "largest_move_of_a_host_atom_Å": 0.57, "the_cell's_moment_μB": 3, "moment_on_the_guest_μB": 0.45, "highest_filled_orbital": {"eV": -0.26, "percent_on_the_guest": 2}, "lowest_empty_orbital": {"eV": 2.34, "percent_on_the_guest": 15}}, "0": {"nearest_atoms_Å": {"N": [2.17, 2.19, 2.2, 2.28]}, "guest_off_its_site_Å": 0.2, "largest_move_of_a_host_atom_Å": 0.6, "the_cell's_moment_μB": 2, "moment_on_the_guest_μB": 0.38, "highest_filled_orbital": {"eV": 0.47, "percent_on_the_guest": 15}, "lowest_empty_orbital": {"eV": 2.48, "percent_on_the_guest": 20}}, "-1": {"nearest_atoms_Å": {"N": [2.18, 2.25, 2.25, 2.26]}, "guest_off_its_site_Å": 0.13, "largest_move_of_a_host_atom_Å": 0.6, "the_cell's_moment_μB": 1, "moment_on_the_guest_μB": 0.27, "highest_filled_orbital": {"eV": 0.65, "percent_on_the_guest": 17}, "lowest_empty_orbital": {"eV": 3.03, "percent_on_the_guest": 28}}, "-2": {"nearest_atoms_Å": {"N": [2.27, 2.31, 2.31, 2.31]}, "guest_off_its_site_Å": 0.07, "largest_move_of_a_host_atom_Å": 0.64, "the_cell's_moment_μB": 0, "highest_filled_orbital": {"eV": 1.09, "percent_on_the_guest": 22}, "lowest_empty_orbital": {"eV": 6.76, "percent_on_the_guest": 1}}, "-4": {"nearest_atoms_Å": {"N": [2.28, 2.29, 2.29, 2.31]}, "guest_off_its_site_Å": 0.03, "largest_move_of_a_host_atom_Å": 0.63, "the_cell's_moment_μB": 0, "highest_filled_orbital": {"eV": 3.33, "percent_on_the_guest": 0}, "lowest_empty_orbital": {"eV": 6.72, "percent_on_the_guest": 1}}}}}, "structure": {"host": {"relaxed_in": "r²SCAN", "relaxed_by": "our DFT code", "cell": {"a": 9.766, "b": 6.092, "c": 7.183, "beta": 132.7}, "sites": [["Al", "2a", 0, 0, 0], ["Al", "2a", 0.0951, 0, 0.6771], ["Al", "2a", 0.5158, 0, 0.004], ["Al", "4b", 0.2637, 0.2519, 0.5113], ["Al", "4b", 0.3422, 0.2447, 0.1726], ["B", "2a", 0.5887, 0, 0.6741], ["N", "2a", 0.3234, 0, 0.0039], ["N", "2a", 0.4203, 0, 0.671], ["N", "2a", 0.7938, 0, 0.9766], ["N", "2a", 0.9055, 0, 0.6749], ["N", "4b", 0.0727, 0.2707, 0.5221], ["N", "4b", 0.1504, 0.2458, 0.1743]], "starting_structure": "an ordered model of a disordered alloy, made by putting other elements into a structure from the Materials Project or the Crystallography Open Database and relaxing it with the learned potential PET-OMat"}, "defect_in_r²SCAN": {"supercell_vectors_Å": [[9.766, 0.0, 0.005], [4.883, -9.137, 0.003], [-0.018, 0.0, -10.558]], "the_16_nearest_atoms_from_the_guest_by_charge_Å": {"+1, not settled": [["N", -2.15, 0.0, 0.02], ["N", 0.56, 0.0, 2.1], ["N", 0.65, 1.82, -1.0], ["N", 0.65, -1.82, -1.0], ["N", 2.9, 0.0, 0.04], ["Al", 2.42, 0.0, 1.84], ["Al", 2.52, -1.59, -0.87], ["Al", 2.52, 1.58, -0.87], ["Al", -2.52, 0.0, 1.84], ["Al", -0.07, 1.55, -2.71], ["Al", -0.07, -1.56, -2.71], ["Al", -2.58, 1.58, -0.85], ["Al", -2.59, -1.59, -0.85], ["Al", -0.06, 3.17, 0.06], ["Al", -0.06, -3.18, 0.06], ["Al", -0.07, 1.62, 2.78]], "0, not settled": [["N", 0.6, -1.86, -0.95], ["N", 0.6, 1.88, -0.92], ["N", -2.18, 0.02, 0.09], ["N", 0.5, 0.03, 2.16], ["N", 2.85, 0.02, 0.1], ["Al", 2.42, -1.58, -0.8], ["Al", 2.43, 1.61, -0.79], ["Al", 2.35, 0.02, 1.9], ["Al", -0.11, -1.55, -2.62], ["Al", -0.11, 1.59, -2.61], ["Al", -2.61, -1.56, -0.77], ["Al", -0.1, -3.15, 0.11], ["Al", -2.62, 1.6, -0.77], ["Al", -2.55, 0.02, 1.9], ["Al", -0.11, 3.19, 0.12], ["Al", -0.12, -1.59, 2.82]], "-1": [["N", -2.17, 0.0, 0.04], ["N", 0.62, -1.89, -1.02], ["N", 0.62, 1.9, -1.02], ["N", 0.52, 0.0, 2.18], ["N", 2.86, 0.0, 0.06], ["Al", 2.33, 0.0, 1.87], ["Al", 2.42, -1.58, -0.85], ["Al", 2.42, 1.59, -0.85], ["Al", -0.09, -1.56, -2.66], ["Al", -0.09, 1.57, -2.66], ["Al", -2.52, 0.0, 1.84], ["Al", -2.59, 1.58, -0.83], ["Al", -2.59, -1.57, -0.83], ["Al", -0.09, -3.15, 0.06], ["Al", -0.08, 3.15, 0.06], ["Al", -0.09, -1.59, 2.78]], "-2": [["N", -2.25, 0.0, 0.04], ["N", 0.76, -1.9, -1.02], ["N", 0.76, 1.91, -1.02], ["N", 0.66, 0.0, 2.21], ["N", 3.04, 0.0, 0.08], ["Al", 0.01, -1.55, -2.63], ["Al", 0.01, 1.56, -2.63], ["Al", -2.45, 0.0, 1.84], ["Al", -2.51, -1.56, -0.8], ["Al", 2.44, 0.0, 1.86], ["Al", -2.51, 1.57, -0.8], ["Al", 2.53, -1.56, -0.83], ["Al", 2.53, 1.57, -0.83], ["Al", 0.01, -3.13, 0.06], ["Al", 0.01, 3.13, 0.06], ["Al", 0.01, -1.57, 2.78]]}}}, "notes": {"on all the methods": ["Charges from +2 to −4 were calculated, in a supercell of 96 atoms whose images lie 9.8 Å apart. There, at one mean-value k-point, away from Γ, VASP relaxed 57 defect structures with PBEsol, and then, with r²SCAN, the best at each charge that the defect held. A relaxation stops, often at its first step in the second functional, once it is predicted to gain under 4 meV more in the first or 8 meV in the second (16 after its first step), and that gain is counted. One that runs out of steps may have up to 50 meV left. The size correction (after Kumagai and Oba) uses a static permittivity of 8.9 to 9.6 by axis. Of the structures in PBEsol, 20 began from random distortions, at charges of +1, 0, −1, −2 and −3. Where PBEsol left other forms near the best there, the lowest few were relaxed in r²SCAN too. That stage found no clearly lower state that is counted.", "Only the nearest neighbours are listed, so longer bonds may be left out.", "Every value leaves out spin–orbit coupling, which in r²SCAN hardly changes the host's gap.", "The host was relaxed with its symmetry kept. On a coarser k-mesh that both codes took, VASP's gap with the supercell's PAW files differs from our DFT code's in HSE06 by −0.005 eV (−0.1%), and in DD-RSH-CAM by −0.019 eV (−0.3%).", "DD-RSH-CAM's share of exact exchange comes from the electronic permittivity in r²SCAN, and wasn't made self-consistent. Fitted to the screening in the random-phase approximation on r²SCAN's bands, its inverse range is 1.45 Å⁻¹.", "The search can still miss a lower structure. In 91 settled defects of a random sample, twelve further random starting structures at each charge that they held lowered the least energy at some Fermi level by over 0.1 eV in 11, in r²SCAN's first supercell. The median of those falls was 0.4 eV (17% of the gap), and the largest 1.9 eV. Counting unstable charges too, 27 of 424 states fell by over 0.1 eV. This record's values include no such further random structures.", "To scale any error here, 0.1 eV is 2% of this crystal's gap in HSE06. The tests and other runs of ours that the methods' notes cite mostly used earlier builds of the programs."], "on r²SCAN": ["Aligned by the mean electrostatic potential, HSE06's valence-band top lies 0.65 eV below r²SCAN's, and its conduction-band bottom 0.08 eV above r²SCAN's, whose gap is 4.35 eV with the supercell's settings. Unless it is said below, a deep level stays put while those edges move, so its depth changes by that edge's shift.", "With r²SCAN, VASP also relaxed the states that are stable or nearly so in a larger supercell, of 240 atoms whose images lie 14.4 Å apart, and corrected them likewise. That changed their energies by −0.11 eV at +1, −0.11 eV at 0, −0.16 eV at −1 and −0.36 eV at −2. The results include those changes, while the structures and the relaxation that follows a capture are the first cell's. Any other charge takes the change of the nearest one that was repeated. Counting from the valence-band top, the first cell alone gave (+1/0) at 0.83 eV; (0/−1) at 1.49 eV; (−1/−2) at 2.47 eV. A still larger cell might move (−1/−2) and the formation energy by up to as much again, either way.", "At a charge of −2, it has 4 N at 2.25 to 2.30 Å, where B had 4 N at 1.63 to 1.71 Å. At a charge of −1, with one unpaired electron and 62% of the atoms' spin on one Ag and one N, it has 4 N at 2.17 to 2.25 Å, where B had 4 N at 1.63 to 1.71 Å. At a charge of 0, with two unpaired electrons and 63% of the atoms' spin on one Ag and two N, it has 4 N at 2.17 to 2.22 Å, where B had 4 N at 1.63 to 1.71 Å. At a charge of +1, with three unpaired electrons and 78% of the atoms' spin on one Ag and four N, it has 4 N at 2.15 to 2.18 Å, where B had 4 N at 1.63 to 1.71 Å.", "These energies put the crystal 135 meV per atom above its competing phases of other formulas, so it is taken as level with them, which narrows the chemical potentials' range or fixes them.", "At a charge of −1 the defect can capture an electron from the conduction-band bottom, which frees 2.82 eV. The atoms then move, by 1.5 amu^½ Å in mass-weighted distance, and give 0.60 eV to phonons, so the emission peaks at 2.22 eV. Of that relaxation, 0.22 eV is the correction for the cell's size, mostly for the ions' polarisation beyond it. The motion and its forces are only those within the cell. By the forces that set off that motion, the phonons' mean energy is 77 meV, and so the Huang–Rhys factor is 7.7. That makes the band 0.51 eV wide at half its height in the cold, and 0.53 eV at 300 K. The two states' parabolas cross 2.1 eV up, which is the classical barrier to capture without light. Any error in HSE06's gap passes into these energies. Stiff modes rule the phonons' mean energy, so the Huang–Rhys factor is a lower bound. This isn't the light of a transition within Ag's own d or f shells, which wasn't calculated. The electron is taken from its band's edge, though by this method it first traps itself in this crystal, by perhaps 0.32 eV, which would lower the zero-phonon line by as much. In our tests of an earlier version of this method in GaN, emission peaks were 0.15 to 0.9 eV too low, or 4 to 26% of its gap.", "Where Ag has a partly filled d or f shell, its levels are less sure, since r²SCAN misplaces such a shell. The spin isn't settled, since in the first supercell, with one unpaired electron the charge of +1 lies only about 0.05 eV higher than with three; and with no unpaired electrons the charge of 0 lies only about 0.11 eV higher than with two.", "N₂ is taken as no richer than at 1000 K and 1 bar, and all else is at 0 K. With the Fermi level less than 1.67 eV below the conduction-band bottom its energy is below zero, so it would form until it had pushed the Fermi level back. No growth is in equilibrium with so unstable a crystal. ", "The supercell's shape and volume were held, and the strain around this Ag reaches its images, so the formation energies may be too high or too low.", "At a charge of +2, where it isn't stable, the last carriers may be the band's own, which only so small a cell holds near the defect. The size correction reaches 1.9 eV in the first supercell, so the energy at a charge of −4 is less sure. HSE06 often makes so wide a gap too narrow, by a few tenths of an eV or, in the widest, by over 2 eV, so levels may lie further from one edge or both than is given, and one just inside the true gap may be missed. The edges' error also passes into the formation energies of charged states, and of those with a shallow or localised carrier.", "The chemical potentials rest on energies at 0 K in r²SCAN, by our DFT code, of the elements, the host and any competing phases, each relaxed within its symmetry and searched for lower magnetic states in small cells. Those phases were picked from lists of known and predicted crystals by earlier calculations and learned potentials' estimates, so one may have been missed. Unmeasured cells that seem to be only the host with a little of the guest weren't counted."], "on HSE06": ["Our DFT code then relaxed the perfect cell and nine of the defect's structures in HSE06, on the same lattice. The perfect cell's atoms moved by up to 0.01 Å, which gained 0.01 eV, and the defect's structures were given the same moves beforehand. The valence-band top and the gap of 5.04 eV are HSE06's by our DFT code for the crystal's own cell, whose atoms were relaxed likewise, but on a k-mesh and with its symmetry kept. That narrowed the gap by 0.04 eV.", "At each structure's end our DFT code searched for a lower electronic state, with the net spin free. The atoms were held in that search, so it can miss a state that is lower only once they have moved. For the states that count it found none more than 0.03 eV lower.", "With r²SCAN, VASP also relaxed the states that are stable or nearly so in a larger supercell, of 240 atoms whose images lie 14.4 Å apart, and corrected them likewise. That changed their energies by −0.11 eV at +1, −0.11 eV at 0, −0.16 eV at −1 and −0.36 eV at −2. HSE06 wasn't run in that cell, and its energies at those charges are given the same changes. A still larger cell might move a level by up to as much again, either way. Any other charge takes the change of the nearest one that was repeated.", "As the Fermi level rises through the gap, the defect's charge goes from +1 to 0, then −1, then −2. (+1/0) lies 0.56 eV above the valence-band top and 4.49 eV below the conduction-band bottom. (0/−1) lies 1.11 eV above the valence-band top and 3.93 eV below the conduction-band bottom. (−1/−2) lies 1.93 eV above the valence-band top and 3.12 eV below the conduction-band bottom.", "Counting from the valence-band top, the study from r²SCAN's energies, in HSE06's gap of 5.08 eV on r²SCAN's structure, has (+1/0) at 0.84 eV; (0/−1) at 1.44 eV; (−1/−2) at 2.27 eV.", "At a charge of −2, it has 4 N at 2.25 to 2.30 Å, where B had 4 N at 1.63 to 1.71 Å. At a charge of −1, with one unpaired electron and 60% of the atoms' spin on one N and one Ag, it has 4 N at 2.16 to 2.25 Å, where B had 4 N at 1.63 to 1.71 Å. At a charge of 0, with two unpaired electrons and 71% of the atoms' spin on one Ag and three N, it has 4 N at 2.16 to 2.22 Å, where B had 4 N at 1.63 to 1.71 Å. At a charge of +1, with three unpaired electrons and 75% of the atoms' spin on one Ag and four N, it has 4 N at 2.14 to 2.18 Å, where B had 4 N at 1.63 to 1.71 Å.", "The defect's own relaxation in HSE06 gained 0.05 eV at +2, 0.01 eV at +1, 0.01 eV at 0, 0.01 eV at −1, 0.01 eV at −2, 0.02 eV at −3 and 0.02 eV at −4.", "At a charge of −1 the defect can capture an electron from the conduction-band bottom, which frees 3.12 eV. The atoms then move, by 1.5 amu^½ Å in mass-weighted distance, and give 0.65 eV to phonons, so the emission peaks at 2.47 eV. Of that relaxation, 0.23 eV is the correction for the cell's size, mostly for the ions' polarisation beyond it. The motion and its forces are only those within the cell. By the forces that set off that motion, the phonons' mean energy is 78 meV, and so the Huang–Rhys factor is 8.4. That makes the band 0.53 eV wide at half its height in the cold, and 0.56 eV at 300 K. The two states' parabolas cross 2.3 eV up, which is the classical barrier to capture without light. Any error in HSE06's gap passes into these energies. Stiff modes rule the phonons' mean energy, so the Huang–Rhys factor is a lower bound. This isn't the light of a transition within Ag's own d or f shells, which wasn't calculated. This hybrid's light, as it's calculated here, wasn't checked against measurement.", "Where Ag has a partly filled d or f shell, its levels are less sure, since its starting structures and spins come from semilocal functionals, and a hybrid too can misplace such a shell.", "HSE06 often makes so wide a gap too narrow, by a few tenths of an eV or, in the widest, by over 2 eV, so levels may lie further from one edge or both than is given, and one just inside the true gap may be missed.", "The search can miss holes that are trapped on separate anions, and the hybrid was given a further start for them only where its notes say so, on one choice of atoms. So a state with several holes may lie lower than any here, by some tenths of an eV or more, which would move or add levels on the valence band's side."], "on DD-RSH-CAM": ["Our DFT code then relaxed the perfect cell and nine of the defect's structures in DD-RSH-CAM, on the same lattice. The perfect cell's atoms hardly moved. The valence-band top and the gap of 5.89 eV are DD-RSH-CAM's by our DFT code for the crystal's own cell, whose atoms were relaxed likewise, but on a k-mesh and with its symmetry kept. That hardly changed the gap. DD-RSH-CAM's share of exact exchange falls from 100% at short range to 23% at long range, which is the inverse of the crystal's electronic permittivity, and is half way between at 0.3 Å.", "At each structure's end our DFT code searched for a lower electronic state, with the net spin free. The atoms were held in that search, so it can miss a state that is lower only once they have moved. For the states that count it found none more than 0.03 eV lower.", "With r²SCAN, VASP also relaxed the states that are stable or nearly so in a larger supercell, of 240 atoms whose images lie 14.4 Å apart, and corrected them likewise. That changed their energies by −0.11 eV at +1, −0.11 eV at 0, −0.16 eV at −1 and −0.36 eV at −2. DD-RSH-CAM wasn't run in that cell, and its energies at those charges are given the same changes. A still larger cell might move a level by up to as much again, either way. Any other charge takes the change of the nearest one that was repeated.", "As the Fermi level rises through the gap, the defect's charge goes from +1 to 0, then −1, then −2, then −4. (+1/0) lies 1.20 eV above the valence-band top and 4.69 eV below the conduction-band bottom. (0/−1) lies 1.66 eV above the valence-band top and 4.24 eV below the conduction-band bottom. (−1/−2) lies 2.38 eV above the valence-band top and 3.51 eV below the conduction-band bottom. (−2/−4) lies 5.83 eV above the valence-band top and 0.06 eV below the conduction-band bottom. It takes more than one electron at once (negative U), and there the charge −3 lies 0.21 eV higher.", "Counting from the valence-band top, the study from r²SCAN's energies, in HSE06's gap of 5.1 eV, has (+1/0) at 0.84 eV; (0/−1) at 1.44 eV; (−1/−2) at 2.27 eV. That puts (+1/0) 4.25 eV, (0/−1) 3.65 eV and (−1/−2) 2.82 eV below HSE06's conduction-band bottom.", "At a charge of −2, it has 4 N at 2.27 to 2.31 Å, where B had 4 N at 1.63 to 1.71 Å. At a charge of −1, with one unpaired electron and 63% of the atoms' spin on one N and one Ag, it has 4 N at 2.18 to 2.26 Å, where B had 4 N at 1.63 to 1.71 Å. At a charge of 0, with two unpaired electrons and 75% of the atoms' spin on three N and one Ag, it has 4 N at 2.17 to 2.28 Å, where B had 4 N at 1.63 to 1.71 Å. At a charge of −4, it has 4 N at 2.28 to 2.31 Å, where B had 4 N at 1.63 to 1.71 Å. At a charge of +1, with three unpaired electrons and 78% of the atoms' spin on four N and one Ag, it has 4 N at 2.16 to 2.23 Å, where B had 4 N at 1.63 to 1.71 Å.", "The defect's own relaxation in DD-RSH-CAM gained 0.11 eV at +2, 0.04 eV at +1, 0.03 eV at 0, 0.01 eV at −1, 0.02 eV at −2, 0.03 eV at −3 and 0.03 eV at −4.", "At a charge of −1 the defect can capture an electron from the conduction-band bottom, which frees 3.51 eV. The atoms then move, by 1.4 amu^½ Å in mass-weighted distance, and give 0.66 eV to phonons, so the emission peaks at 2.85 eV. Of that relaxation, 0.24 eV is the correction for the cell's size, mostly for the ions' polarisation beyond it. The motion and its forces are only those within the cell. By the forces that set off that motion, the phonons' mean energy is 79 meV, and so the Huang–Rhys factor is 8.4. That makes the band 0.54 eV wide at half its height in the cold, and 0.56 eV at 300 K. The two states' parabolas cross 3.1 eV up, which is the classical barrier to capture without light. Any error in DD-RSH-CAM's gap passes into these energies. Stiff modes rule the phonons' mean energy, so the Huang–Rhys factor is a lower bound. This isn't the light of a transition within Ag's own d or f shells, which wasn't calculated. This hybrid's light, as it's calculated here, wasn't checked against measurement.", "Where Ag has a partly filled d or f shell, its levels are less sure, since its starting structures and spins come from semilocal functionals, and a hybrid too can misplace such a shell. That near the conduction-band bottom, and at so high a charge, (−2/−4) may not lie in the gap at all, given the error of the correction for the cell's size.", "In the study in r²SCAN, the last electron at a charge of −4 is bound hardly more deeply, if at all, than one that traps itself in the perfect crystal, which gains perhaps 0.32 eV with its self-interaction avoided. So it may belong or pass to the host, and that charge may not be stable.", "The search can miss holes that are trapped on separate anions, and the hybrid was given a further start for them only where its notes say so, on one choice of atoms. So a state with several holes may lie lower than any here, by some tenths of an eV or more, which would move or add levels on the valence band's side."]}, "run_times": ["HSE06 single point, with a search for lower states, in our DFT code, 2 runs (96 atoms): 74 to 156 s each on 8 vCPUs (AMD EPYC).", "HSE06 relaxation, with a search for lower states, in our DFT code, 10 runs (96 atoms): 151 to 3,165 s each on 8 vCPUs (AMD EPYC, Intel Xeon).", "HSE06 band edges of the host in our DFT code (16 atoms): 18 s on 16 vCPUs (AMD EPYC).", "HSE06 relaxation of the host's own cell in our DFT code (16 atoms): 50 s on 8 vCPUs (AMD EPYC).", "HSE06 band edges of the host in our DFT code (16 atoms): 128 s on 8 vCPUs (Intel Xeon).", "DD-RSH-CAM single point, with a search for lower states, in our DFT code, 2 runs (96 atoms): 243 to 248 s each on 8 vCPUs (AMD EPYC, Intel Xeon).", "DD-RSH-CAM relaxation, with a search for lower states, in our DFT code, 10 runs (96 atoms): 151 to 3,504 s each on 8 vCPUs (AMD EPYC, Intel Xeon).", "DD-RSH-CAM band edges of the host in our DFT code (16 atoms): 27 s on 16 vCPUs (AMD EPYC).", "DD-RSH-CAM relaxation of the host's own cell in our DFT code (16 atoms): 93 s on 8 vCPUs (AMD EPYC).", "DD-RSH-CAM band edges of the host in our DFT code (16 atoms): 83 s on 8 vCPUs (AMD EPYC).", "HSE06 single point of a reference in our DFT code, 2 runs (1 to 12 atoms): 19 to 20 s each on 8 vCPUs (AMD EPYC).", "r²SCAN single point, with a search for lower states, in our DFT code, 5 runs (96 atoms): 30 to 357 s each on 8 vCPUs (AMD EPYC, Intel Xeon).", "r²SCAN single point of a reference in our DFT code, 2 runs (1 to 12 atoms): 3 to 7 s each on 8 vCPUs (AMD EPYC).", "G₀W₀ of the host in our DFT code (16 atoms): 20 s on 16 vCPUs (AMD EPYC).", "G₀W₀ of a doped supercell in our DFT code (96 atoms): 113 s on 16 vCPUs (Intel Xeon)."]}